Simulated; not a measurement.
{"formula": "Ag2RuF6", "space_group": "C2/m", "property": "magnetic ordering temperature, exchange couplings and magnons", "method": {"name": "r²SCAN fit to collinear orders' energies, with a classical Monte Carlo", "program": "The DFT code and UppASD 6.0.2", "known_error": "On insulators in our tests, it came within a quarter of the measured ordering temperature for 8 of 17, and was mostly too high."}, "notes": ["These values belong to the calculated collinear order, which may well not be the real one, and another order would have others.", "The couplings are from the energies of collinear orders, with the relaxed crystal held. 20 runs were made, in cells of up to 36 atoms. The k-meshes have 40 to 90 points.", "The model leaves out anisotropy, which can hold a collinear order against a small gain.", "The Curie–Weiss temperature is much rougher than an ordering temperature, and can have the wrong sign where couplings compete.", "A coupling's neighbours are the number of such pairs that an atom of its first site has, on average.", "With the same couplings, quantum spins S would have mean-field and Curie–Weiss temperatures (S + 1)/S times as large as these classical ones.", "The remaining notes are on the crystal's structure and ground state.", "r²SCAN can choose the wrong magnetic order, or give one to a crystal that really has none."], "caution": "Some of these results are doubtful; see the notes after them.", "structure": {"cell": {"a": 5.8, "b": 9.318, "c": 4.917, "beta": 94.96}, "sites": [["Ag", "4g", 0, 0.3472, 0], ["Ru", "2c", 0, 0, 0.5], ["F", "4i", 0.2637, 0, 0.2989], ["F", "8j", 0.1436, 0.1479, 0.7407]], "relaxed_in": "r²SCAN", "starting_structure": "a calculated one, made by putting other elements into a structure from the Materials Project or the Crystallography Open Database and relaxing it with the learned potential PET-OMat"}, "values": {"neel_temperature_K": null, "mean_field_temperature_K": null, "curie_weiss_temperature_K": -0.44, "model_keeps_the_order": false, "magnon_bandwidth_meV": null, "mean_spins_with_what_they_induce_μB": {"Ru": 2.0}, "chief_couplings": [{"pair": "Ru–Ru", "distance_Å": 4.92, "neighbours": 2, "spins": "parallel", "J_meV": 0.25}, {"pair": "Ru–Ru", "distance_Å": 5.49, "neighbours": 4, "spins": "half opposed", "J_meV": 0.13}, {"pair": "Ru–Ru", "distance_Å": 5.8, "neighbours": 2, "spins": "opposed", "J_meV": -0.41}, {"pair": "Ru–Ru", "distance_Å": 7.2, "neighbours": 4, "spins": "half opposed", "J_meV": -0.05}, {"pair": "Ru–Ru", "distance_Å": 7.27, "neighbours": 2, "spins": "opposed", "J_meV": -0.08}, {"pair": "Ru–Ru", "distance_Å": 7.53, "neighbours": 4, "spins": "half opposed", "J_meV": 0.01}, {"pair": "Ru–Ru", "distance_Å": 7.92, "neighbours": 2, "spins": "opposed", "J_meV": 0.0}]}, "ground_state": {"method": "r²SCAN", "program": "dft", "energy_above_hull_meV_per_atom": 0, "magnetic_order": "antiferromagnetic", "kind_of_order_is_decided_in_this_method": false}, "notes_on_the_results": {"notes": ["They are fitted to E = −Σ J e·e over pairs of unit vectors, so a positive J favours parallel spins. There are 7 couplings, out to 7.9 Å, which take in those of longer bonds. The fit misses the energies by 0.00 meV per spin, where those energies span 1.6 meV per spin.", "All of one atom's couplings add up to: Ru +1.47 meV. In such a sum each counts as positive where it favours this order. In the model, parallel spins lie 0.79 meV per spin above this order, with the structure held.", "Cooled in UppASD, the model ends in a spiral or canted state, 0.03 meV per spin below this order. That gain is 4.3% of the cooled state's energy. In that state the Ru–Ru pairs at 5.49 Å that are opposed in this order have a mean cosine of +0.20, and the Ru–Ru pairs at 5.49 Å that are parallel in this order have a mean cosine of +0.12.", "In a classical Monte Carlo (UppASD) the cooled state orders at 3.3 K, against 5.9 K in mean field. Since that state isn't the collinear order that was calculated, neither of its temperatures is given as a value.", "The remaining notes are on the crystal's structure and ground state.", "The magnetic order is undecided, since the lowest states are too close to rank with confidence.", "The gap depends on the order: in r²SCAN and on the same k-points, another state, with a net moment of 2.0 μB per formula unit, has a gap that is 0.12 eV narrower.", "Without a U, the gap in r²SCAN of a compound with moments on an open d shell can be several times too narrow.", "The ground state leaves out spin–orbit coupling, which is strong on Ru, and can change or remove the moments, and with them the order and any gap."]}, "run_times": {"this_property": ["r²SCAN single point, 20 runs (spin-polarised): from 9 s (18 atoms, 72 k-points) to 53 s (36 atoms, 45 k-points) on 16 vCPUs (AMD EPYC), summing to 7.9 min.", "UppASD, classical Heisenberg Monte Carlo temperature scan with the model's ground state (2 spins and 20 couplings per cell, supercells of some thousands of spins): 23 s on 16 vCPUs (AMD EPYC).", "Together these used 2.2 vCPU-hours."]}}